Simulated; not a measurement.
{"reaction": "BCl2Br → BCl2 + Br", "what": "Loss of Br from bromodichloroborane as a radical, in the gas", "about": "Each species is calculated as one uncharged molecule in vacuum, in its lowest form found, whatever its form in a real solid, liquid or vapour. Molecules are chosen to fill series, and some have never been made.", "series": ["Loss of Br from MCl2Br as a radical, in the gas", "Loss of X from BCl2X as a radical, in the gas", "Loss of Br from BBrZ2 as a radical, in the gas"], "method": {"program": "The DFT code, in Gaussian basis sets, with all electrons and scalar relativity (X2C).", "structures": "Shapes, conformers and spins were searched with the learned potential OrbMol-v2. The lowest few of each spin were then relaxed in PBE0-D3(BJ), which also gave the harmonic vibrations. That used x2c-TZVPPall on C and H, and the energies' basis on other atoms.", "energies": "Single points on those structures, each with a search for lower electronic states, in x2c-TZVPPall (quadruple zeta from K on) with added diffuse functions, and with no counterpoise correction. Open shells are unrestricted, and so is a singlet where that lowers it. Each species has the spin that is lowest in ωB97M-V, which is the main method. ωB97M(2) is a double hybrid.", "CCSD(T)": "On restricted Hartree–Fock orbitals, in x2c-TZVPPall, plus MP2's change on going to x2c-QZVPPall with added diffuse functions. Hf to Hg instead have cc-pwCVTZ-PP and cc-pwCVQZ-PP, with core potentials. The valence is correlated, with any shells just under it, and the rest is frozen. It isn't extrapolated to a complete basis.", "thermal_terms": "An ideal gas at 1 bar, of rigid rotors with PBE0-D3(BJ)'s unscaled harmonic vibrations. The entropy of modes under about 100 cm⁻¹ is damped by Grimme's formula. Only one conformer counts, so entropies and free energies of floppy molecules are rough. All the methods share these terms, and the spin–orbit shift.", "charges_and_bond_orders": "Intrinsic charges and spin populations come from the DFT code's own form of intrinsic atomic orbitals, and bond orders are Wiberg–Mayer indices in similar orbitals.", "spin_orbit_coupling": "Only degenerate radicals' first-order lowering is counted, from their PBE0 orbitals, or for a free atom from the DFT code's built-in PBE atom."}, "check_against_measurements": "This reaction counts as unchecked, as the check had too few cases like it. On 36 measured main-group bond enthalpies (nearly all to H, halogens or alkyls, and none of them to Ga or In), ωB97M-V is off by a mean of 10 kJ/mol (3.1%), and passes the marks that were set beforehand.", "check_of_the_search": "Of 139 random reactions that were searched again, with 2.5 times the effort and other random starts, 0 of 263 species and 2 of 32 saddles came out over 4 kJ/mol lower. The largest fall in a barrier was 41 kJ/mol (13%). The reaction enthalpies moved by a mean of 0.1 kJ/mol (0.04%). That leaves out 1 whose repeat hadn't ended.", "products_less_reactants": {"enthalpy_at_298_K_kJ_per_mol": {"ωB97M-V": 415.1, "PBE0-D3(BJ)": 410.1, "r²SCAN-D4": 403.3, "ωB97M(2)": 419.5, "CCSD(T)": 414.0}, "agreement": "The 5 values agree on its sign. They span 16 kJ/mol, or 4% of ωB97M-V's.", "its_parts_kJ_per_mol": {"ωB97M-V electronic energy": 434.2, "spin–orbit shift": -15.4, "PBE0-D3(BJ) zero-point energy": -6.9, "heating to 298 K": 3.2}, "PBE0-D3(BJ)_entropy_at_298_K_J_per_mol_K": 135, "ωB97M-V_Gibbs_energy_at_1_bar_kJ_per_mol": {"298 K": 375, "500 K": 348, "700 K": 321}, "D3(BJ)_dispersion's_part_of_PBE0's_value_kJ_per_mol": 5.9}, "the_broken_bond_in_PBE0-D3(BJ)": {"ligand": "Br", "distances_Å": {"B–Br": 1.898}, "bond_order": 1.22, "relaxed_force_constant_N_per_m": 291, "ligand's_intrinsic_charge_e": 0.0, "ligand's_Bader_charge_e": -0.56, "electronic_energy_to_part_the_unrelaxed_fragments_kJ_per_mol": 431, "their_relaxation_afterwards_kJ_per_mol": {"the rest": -2, "the ligand": 0}}, "ceilings_on_the_rate": {"method": "A rough ceiling, as no path was searched: the equilibrium constant, times the rate at which the two products would rejoin if every collision of hard spheres 5 Å across did so, and at most kT/h. A barrier to rejoining, a change of spin or the need to line up makes the real rate lower, perhaps by powers of ten. It's the forward rate alone, in the high-pressure limit, so a small molecule at a reactor's pressure can be far slower, and a surface far faster. The rates aren't checked against measurements, and an error of 10 kJ/mol changes one 8-fold at 300 °C. The methods share their entropies, whose error can be tenfold too, and isn't in the spread.", "200 °C": {"log10_of_the_rate_per_s": {"ωB97M-V": -29.0, "PBE0-D3(BJ)": -28.4, "r²SCAN-D4": -27.7, "ωB97M(2)": -29.5, "CCSD(T)": -28.9}, "spread_across_methods_in_powers_of_ten": 1.8, "in_ωB97M-V": {"set_by": "the products' parting", "ΔH_kJ_per_mol": 415, "log10_of_the_prefactor_of_exp(−ΔH/RT)_per_s": 16.8}}, "300 °C": {"log10_of_the_rate_per_s": {"ωB97M-V": -21.0, "PBE0-D3(BJ)": -20.6, "r²SCAN-D4": -20.0, "ωB97M(2)": -21.4, "CCSD(T)": -20.9}, "spread_across_methods_in_powers_of_ten": 1.5, "in_ωB97M-V": {"set_by": "the products' parting", "ΔH_kJ_per_mol": 415, "log10_of_the_prefactor_of_exp(−ΔH/RT)_per_s": 16.8}}, "400 °C": {"log10_of_the_rate_per_s": {"ωB97M-V": -15.5, "PBE0-D3(BJ)": -15.1, "r²SCAN-D4": -14.5, "ωB97M(2)": -15.8, "CCSD(T)": -15.4}, "spread_across_methods_in_powers_of_ten": 1.3, "in_ωB97M-V": {"set_by": "the products' parting", "ΔH_kJ_per_mol": 415, "log10_of_the_prefactor_of_exp(−ΔH/RT)_per_s": 16.7}}}, "species": [{"species": "BCl2Br", "name": "bromodichloroborane", "formula": "BBrCl2", "spin": "singlet", "starts_relaxed": {"by the learned potential": 16, "by DFT, until clearly higher": 3}, "in_PBE0-D3(BJ)": {"bonds_to_the_centre": [{"ligand": "Cl", "count": 2, "distances_Å": {"B–Cl": 1.735}, "bond_order": 1.22, "relaxed_force_constant_N_per_m": 364, "ligand's_intrinsic_charge_e": -0.04}, {"ligand": "Br", "count": 1, "distances_Å": {"B–Br": 1.898}, "bond_order": 1.22, "relaxed_force_constant_N_per_m": 291, "ligand's_intrinsic_charge_e": 0.0}], "angles_degrees": {"Br–B–Cl": [120], "Cl–B–Cl": [120]}, "centre's_charge_e": {"intrinsic": 0.08, "Bader": 1.94}, "dipole_moment_D": 0.03, "highest_filled_level_eV": -8.65, "orbital_gap_eV": 6.77, "zero_point_energy_kJ_per_mol": 18.8, "entropy_at_298_K_J_per_mol_K": 310, "strongest_harmonic_infrared_bands_[cm⁻¹,km/mol]": [[413, 1], [432, 2], [893, 338], [973, 320]], "atoms_Å": "B 0.000 0.000 0.000; Cl 0.498 -1.165 -1.185; Cl 0.045 1.694 -0.370; Br -0.596 -0.582 1.706"}}, {"species": "BCl2", "name": "boron dichloride", "formula": "BCl2", "spin": "doublet", "⟨S²⟩_in_ωB97M-V": 0.752, "starts_relaxed": {"by the learned potential": 8, "by DFT, until clearly higher": 3}, "in_PBE0-D3(BJ)": {"bonds_to_the_centre": [{"ligand": "Cl", "count": 2, "distances_Å": {"B–Cl": 1.719}, "bond_order": 1.35, "relaxed_force_constant_N_per_m": 373, "ligand's_intrinsic_charge_e": -0.01}], "angles_degrees": {"Cl–B–Cl": [125]}, "centre's_charge_e": {"intrinsic": 0.02, "Bader": 1.42}, "centre's_intrinsic_spin_population": 0.88, "dipole_moment_D": 0.28, "highest_filled_level_eV": -6.45, "orbital_gap_eV": 4.4, "zero_point_energy_kJ_per_mol": 11.9, "entropy_at_298_K_J_per_mol_K": 270, "strongest_harmonic_infrared_bands_[cm⁻¹,km/mol]": [[282, 1], [703, 19], [1008, 388]], "atoms_Å": "B 0.000 0.000 0.000; Cl -1.614 -0.338 0.486; Cl 0.955 -0.980 -1.041"}}, {"species": "Br", "name": "bromine atom", "formula": "Br", "smiles": "[Br]", "spin": "doublet", "⟨S²⟩_in_ωB97M-V": 0.752}], "run_times": ["search over shapes, conformers and spins, with the learned potential OrbMol-v2, 2 runs (3 to 4 atoms): 9 to 17 s each on 4 vCPUs (AMD EPYC, Intel Xeon).", "PBE0-D3(BJ) relaxations and vibrations, in the DFT code, 3 runs (1 to 4 atoms): 7 to 131 s each on 4 vCPUs (AMD EPYC, Intel Xeon).", "single points in four functionals, with PBE0's charges and bond orders, in the DFT code, 3 runs (1 to 4 atoms): 12 to 39 s each on 4 vCPUs (AMD EPYC, Intel Xeon).", "CCSD(T) in a triple-zeta basis, and MP2 in a quadruple-zeta one, in the DFT code (4 atoms): 19 s on 8 vCPUs (AMD EPYC).", "CCSD(T) in a triple-zeta basis, and MP2 in a quadruple-zeta one, in the DFT code, 2 runs (1 to 3 atoms): 4 to 8 s each on 4 vCPUs (AMD EPYC).", "PBE0-D3(BJ) single points of the two unrelaxed fragments, in the DFT code (3 atoms): 8 s on 4 vCPUs (AMD EPYC)."]}